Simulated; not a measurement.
{"material": "Ibam Ti₆Ge₅(010) on Cmc2₁ WP₂(010)", "family": "joints between two conductors", "design": {"substrate": "WP2", "film": "Ti6Ge5", "fit": 1}, "method": "One abrupt interface between two stoichiometric slabs in vacuum, at 0 K, with the film strained to the substrate. Indices are on the axes of each space group's standard setting. Each crystal was relaxed beforehand in r²SCAN+rVV10 in VASP. The learned potential PET-MAD ranked its faces and endings, and with D3 chose the arrangement, and but for magnetic metals and some other magnets set the film's thinning and inner displacements and each slab's far face, which DFT holds as they are. r²SCAN+rVV10 in our DFT code (PAW, 480 eV, dipole correction) relaxed up to 6 Å on each side of the interface, and the same atoms of each slab alone, for up to three pairs of endings. The values are those of the pair with the highest work of separation less the cost of its two cuts, which is the potential's less what the bare slabs gain in DFT.", "check_against_measurements": {"summary": "The works were compared with published values for 30 pairs. The 6 pairs of solid elements, whose values rest on estimated surface energies, were 0.27 J/m² off (root mean square), but the 24 of a metal on a carbide, nitride or boride, mostly measured as liquid drops and then raised by 28% (the median by which the solid metals' calculated surface energies exceed their liquids' measured surface tensions), were 1.3 J/m² too high on average, and their differences hardly beat predicting none (1.15 against 1.26 J/m²). The work functions of 41 faces, nearly all of elements, were 0.31 eV off, and 0.11 eV too low on average. Works between other compounds, and the distance, are unchecked. About a fifth of the library was added after this comparison: most of its magnets, ordered alloys and semimetals, every crystal of over 24 atoms, and those with Pr, Nd or a noble gas.", "properties": {"work of separation": {"bar": "missed, with an error in a change of 1.18 J/m², against a bar of 0.45 and 1.44 for predicting no change", "least_change_taken_as_resolved": "1.45 J/m²"}, "contact potential": {"bar": "missed, with an error in a change of 0.41 eV, against a bar of 0.30 and 0.82 for predicting no change", "least_change_taken_as_resolved": "0.45 eV"}}}, "warnings": ["Nothing tests how far the two crystals would react in time, or whether this interface could be grown. Other faces, endings or oxygen contents can give very different values."], "caution": "Some of these results are doubtful; see the notes after them.", "substrate": {"formula": "WP2", "space_group": "Cmc2_1", "lattice_lengths_A": [3.172, 11.144, 4.972], "face": "(010)", "cells_in_the_ending": 1, "outer_planes_before_relaxing": "P, WP at 1.3 Å", "on_the_relaxed_bare_face": "each element's outermost atom lies at a depth of 0.0 Å for P and 1.4 Å for W", "bare_work_function_eV": 5.06}, "film": {"formula": "Ti6Ge5", "space_group": "Ibam", "lattice_lengths_A": [7.916, 16.842, 5.202], "face": "(010)", "cells_in_the_ending": 1, "outer_planes_before_relaxing": "Ti₂Ge₂, Ti₂ at 1.3 Å, Ti₂ at 2.2 Å, Ge₂ at 2.5 Å", "on_the_relaxed_bare_face": "each element's outermost atom lies at a depth of 0.0 Å for Ge and 0.1 Å for Ti", "note": "The lattice lengths are the unstrained crystal's, and the bare levels the strained film's.", "bare_work_function_eV": 3.91}, "fit": "2 cells of Ti₆Ge₅(010) on 5 of WP₂(010), with [001] along [001], in 78.8 Å² and 178 atoms; the film is strained by +0.2% and −4.4% in the plane and +0.9% along its normal", "values": {"work_of_separation_J_per_m2": 2.64, "shortest_distance_across_A": 2.2, "contact_potential_eV": -1.15}, "standard_errors": {}, "definitions": {"work_of_separation_J_per_m2": "The energy to part the interface into two relaxed slabs, with the film still strained.", "shortest_distance_across_A": "The shortest distance between an atom of the substrate and one of the film.", "contact_potential_eV": "The film's work function less the substrate's, on the bare faces that join."}, "search": ["the learned potential PET-MAD, with D3's dispersion, relaxed 32 placings of 2 pairs of endings, and has a work of separation of 2.87 J/m² for this one", "WP₂ ends, before relaxing and in one cell of its face, in P, WP at 1.3 Å", "Ti₆Ge₅ ends, before relaxing and in one cell of its face, in Ti₂Ge₂, Ti₂ at 1.3 Å, Ti₂ at 2.2 Å, Ge₂ at 2.5 Å"], "other_endings": ["in the same DFT with Ti₆Ge₅ ending in Ge₂, Ti₂Ge₂ at 1.1 Å, Ti₂ at 2.4 Å, which ranks 1.13 J/m² behind: contact potential −0.30 eV and work of separation 1.51 J/m², with a bare work function of 4.76 eV for Ti₆Ge₅ and Ge–P nearest across (its joined cell's furthest atom, of Ge, moved 0.79 Å)"], "bonding": "shortest distance across 2.20 Å (Ge–P, the film's atom first); contacts within 1.17 times their covalent radii and 0.7 Å of both atoms' shortest: Ge–P 3.8 per nm² at 2.20–2.64 Å, Ti–P 19.0 per nm² at 2.37–2.80 Å, Ge–W 2.5 per nm² at 2.69–2.80 Å, Ti–W 2.5 per nm² at 2.72–2.81 Å", "structure": {"cell_A": [[0.0, 4.972, 0.0], [-15.858, 0.0, 0.0], [0.0, 0.0, 46.08]], "symbols": "P W P P W P P W P P W P P W P P W P P W P P W P P W P P W P P W P P W P P W P P W P P W P P W P P W P P W P P W P P W P P W P P W P P W P P W P P W P P W P P W P P W P P W P P W P Ge Ge Ti Ti Ge Ge Ti Ti Ti Ti Ge Ge Ge Ge Ti Ti Ti Ti Ge Ge Ti Ti Ge Ge Ti Ti Ge Ge Ti Ti Ti Ti Ge Ge Ge Ge Ti Ti Ti Ti Ge Ge Ti Ti Ge Ge Ti Ti Ge Ge Ti Ti Ti Ti Ge Ge Ge Ge Ti Ti Ti Ti Ge Ge Ti Ti Ge Ge Ti Ti Ge Ge Ti Ti Ti Ti Ge Ge Ge Ge Ti Ti Ti Ti Ge Ge Ti Ti", "substrate_atoms": 90, "positions_from_the_learned_potential_A": [[-11.1, 3.79, 6.74], [-12.68, 2.5, 8.15], [-11.1, 0.56, 8.11], [-11.1, 3.08, 9.88], [-9.51, 4.97, 10.04], [-11.1, 1.46, 11.28], [-9.51, 3.98, 12.37], [-11.1, 2.48, 13.57], [-9.51, 0.58, 13.83], [-9.51, 3.07, 15.38], [-11.1, 4.97, 15.65], [-9.51, 1.49, 16.85], [-11.12, 3.96, 17.92], [-12.71, 2.5, 19.17], [-11.16, 0.61, 19.34], [-11.08, 3.19, 20.87], [-9.49, 4.95, 20.99], [-10.93, 1.48, 22.19], [-7.93, 3.79, 6.74], [-9.51, 2.5, 8.15], [-7.93, 0.56, 8.11], [-7.92, 3.08, 9.88], [-6.34, 4.97, 10.04], [-7.93, 1.46, 11.28], [-6.34, 3.98, 12.37], [-7.93, 2.48, 13.57], [-6.34, 0.58, 13.83], [-6.34, 3.07, 15.38], [-7.93, 4.97, 15.65], [-6.34, 1.49, 16.85], [-7.91, 3.93, 17.91], [-9.48, 2.48, 19.11], [-7.88, 0.57, 19.32], [-7.95, 3.04, 21.01], [-6.38, 4.92, 21.14], [-7.42, 1.56, 22.61], [-4.75, 3.79, 6.74], [-6.34, 2.5, 8.15], [-4.75, 0.56, 8.11], [-4.75, 3.08, 9.88], [-3.17, 4.97, 10.04], [-4.76, 1.46, 11.28], [-3.17, 3.98, 12.37], [-4.76, 2.48, 13.57], [-3.17, 0.58, 13.83], [-3.17, 3.07, 15.38], [-4.76, 4.97, 15.65], [-3.17, 1.49, 16.85], [-4.76, 3.93, 17.93], [-6.35, 2.47, 19.16], [-4.8, 0.55, 19.37], [-4.79, 2.93, 21.09], [-3.27, 4.9, 21.12], [-6.58, 3.84, 23.36], [-1.58, 3.79, 6.74], [-3.17, 2.5, 8.15], [-1.58, 0.56, 8.11], [-1.58, 3.08, 9.88], [-15.85, 4.97, 10.04], [-1.58, 1.46, 11.28], [-0.0, 3.98, 12.37], [-1.59, 2.48, 13.57], [-0.0, 0.58, 13.83], [-0.0, 3.07, 15.38], [-1.59, 4.97, 15.65], [-0.0, 1.49, 16.85], [-1.58, 3.94, 17.94], [-3.2, 2.47, 19.15], [-1.6, 0.6, 19.35], [-1.58, 3.18, 20.95], [-0.01, 4.94, 21.13], [-1.73, 1.39, 22.09], [-14.27, 3.79, 6.74], [-15.85, 2.5, 8.15], [-14.27, 0.56, 8.11], [-14.27, 3.08, 9.88], [-12.68, 4.97, 10.04], [-14.27, 1.46, 11.28], [-12.69, 3.98, 12.37], [-14.27, 2.48, 13.57], [-12.69, 0.58, 13.83], [-12.69, 3.07, 15.38], [-14.27, 4.97, 15.65], [-12.69, 1.49, 16.85], [-14.28, 3.97, 17.97], [-15.81, 2.49, 19.2], [-14.24, 0.6, 19.43], [-14.2, 3.05, 21.24], [-12.66, 4.97, 21.24], [-14.68, 0.73, 23.21], [-14.79, 3.49, 39.34], [-14.79, 1.0, 39.34], [-1.1, 2.24, 38.7], [-4.7, 4.73, 38.69], [-3.83, 2.25, 38.65], [-1.96, 4.72, 38.64], [-15.74, 4.73, 37.09], [-5.9, 2.24, 37.09], [-2.89, 3.49, 36.5], [-2.9, 1.0, 36.51], [-5.26, 4.73, 36.14], [-0.53, 2.24, 36.14], [-4.46, 2.24, 34.76], [-1.34, 4.74, 34.77], [-14.79, 3.48, 34.46], [-14.79, 1.0, 34.46], [-2.01, 2.26, 33.62], [-3.78, 4.71, 33.61], [-6.09, 4.73, 32.35], [-15.56, 2.24, 32.35], [-0.85, 4.73, 32.3], [-4.93, 2.24, 32.3], [-2.89, 1.0, 31.22], [-2.89, 3.49, 31.21], [-4.93, 4.73, 30.14], [-0.85, 2.24, 30.14], [-15.56, 4.72, 30.09], [-6.09, 2.25, 30.09], [-3.78, 2.22, 28.84], [-2.0, 4.71, 28.84], [-14.8, 0.99, 27.98], [-14.78, 3.47, 28.0], [-1.34, 2.22, 27.67], [-4.45, 4.71, 27.72], [-0.56, 4.68, 26.35], [-5.3, 2.22, 26.19], [-2.95, 0.93, 25.96], [-2.97, 3.46, 25.97], [-5.82, 4.72, 25.43], [-15.62, 2.18, 25.39], [-1.91, 2.24, 24.1], [-3.71, 4.62, 23.72], [-4.82, 2.06, 23.44], [-0.89, 4.67, 23.8], [-6.86, 3.49, 39.34], [-6.86, 1.0, 39.34], [-9.03, 2.24, 38.7], [-12.63, 4.73, 38.69], [-11.76, 2.25, 38.65], [-9.89, 4.72, 38.64], [-7.81, 4.73, 37.09], [-13.83, 2.24, 37.09], [-10.82, 3.49, 36.5], [-10.83, 1.0, 36.51], [-13.19, 4.73, 36.14], [-8.46, 2.24, 36.14], [-12.38, 2.24, 34.76], [-9.26, 4.74, 34.77], [-6.86, 3.48, 34.46], [-6.86, 1.0, 34.46], [-9.94, 2.26, 33.62], [-11.71, 4.71, 33.61], [-14.02, 4.73, 32.35], [-7.63, 2.24, 32.35], [-8.78, 4.73, 32.3], [-12.86, 2.24, 32.3], [-10.82, 1.0, 31.22], [-10.82, 3.49, 31.21], [-12.86, 4.73, 30.14], [-8.78, 2.24, 30.14], [-7.63, 4.72, 30.09], [-14.01, 2.25, 30.09], [-11.7, 2.26, 28.83], [-9.93, 4.75, 28.81], [-6.85, 1.0, 27.97], [-6.86, 3.49, 27.95], [-9.24, 2.26, 27.64], [-12.4, 4.77, 27.7], [-8.46, 4.78, 26.26], [-13.19, 2.25, 26.26], [-10.85, 1.04, 25.94], [-10.87, 3.56, 26.01], [-13.92, 4.71, 25.42], [-7.76, 2.29, 25.09], [-10.03, 2.52, 23.95], [-11.82, 4.69, 23.84], [-12.94, 2.32, 23.53], [-8.93, 4.92, 23.69]], "relaxed_positions_A": [[-11.1, 3.79, 6.74], [-12.68, 2.5, 8.15], [-11.1, 0.56, 8.11], [-11.1, 3.08, 9.88], [-9.51, 4.97, 10.04], [-11.1, 1.46, 11.28], [-9.51, 3.98, 12.37], [-11.1, 2.48, 13.57], [-9.51, 0.58, 13.83], [-9.51, 3.07, 15.38], [-11.1, 4.97, 15.65], [-9.51, 1.49, 16.85], [-11.1, 3.96, 17.91], [-12.7, 2.5, 19.14], [-11.15, 0.61, 19.33], [-11.12, 3.22, 20.84], [-9.53, 4.96, 21.05], [-10.99, 1.56, 22.15], [-7.93, 3.79, 6.74], [-9.51, 2.5, 8.15], [-7.93, 0.56, 8.11], [-7.92, 3.08, 9.88], [-6.34, 4.97, 10.04], [-7.93, 1.46, 11.28], [-6.34, 3.98, 12.37], [-7.93, 2.48, 13.57], [-6.34, 0.58, 13.83], [-6.34, 3.07, 15.38], [-7.93, 4.97, 15.65], [-6.34, 1.49, 16.85], [-7.91, 3.94, 17.94], [-9.49, 2.46, 19.12], [-7.88, 0.55, 19.39], [-7.95, 3.04, 21.04], [-6.36, 4.89, 21.19], [-7.33, 1.6, 22.66], [-4.75, 3.79, 6.74], [-6.34, 2.5, 8.15], [-4.75, 0.56, 8.11], [-4.75, 3.08, 9.88], [-3.17, 4.97, 10.04], [-4.76, 1.46, 11.28], [-3.17, 3.98, 12.37], [-4.76, 2.48, 13.57], [-3.17, 0.58, 13.83], [-3.17, 3.07, 15.38], [-4.76, 4.97, 15.65], [-3.17, 1.49, 16.85], [-4.76, 3.94, 17.95], [-6.35, 2.44, 19.16], [-4.79, 0.55, 19.39], [-4.77, 2.88, 21.06], [-3.25, 4.87, 21.14], [-6.62, 3.85, 23.45], [-1.58, 3.79, 6.74], [-3.17, 2.5, 8.15], [-1.58, 0.56, 8.11], [-1.58, 3.08, 9.88], [-15.85, 4.97, 10.04], [-1.58, 1.46, 11.28], [0.0, 3.98, 12.37], [-1.59, 2.48, 13.57], [0.0, 0.58, 13.83], [0.0, 3.07, 15.38], [-1.59, 4.97, 15.65], [0.0, 1.49, 16.85], [-1.58, 3.93, 17.93], [-3.17, 2.45, 19.15], [-1.57, 0.57, 19.37], [-1.56, 3.18, 20.95], [-0.0, 4.94, 21.18], [-1.79, 1.44, 22.1], [-14.27, 3.79, 6.74], [-15.85, 2.5, 8.15], [-14.27, 0.56, 8.11], [-14.27, 3.08, 9.88], [-12.68, 4.97, 10.04], [-14.27, 1.46, 11.28], [-12.69, 3.98, 12.37], [-14.27, 2.48, 13.57], [-12.69, 0.58, 13.83], [-12.69, 3.07, 15.38], [-14.27, 4.97, 15.65], [-12.69, 1.49, 16.85], [-14.28, 3.99, 17.98], [-15.83, 2.47, 19.2], [-14.26, 0.59, 19.45], [-14.17, 3.02, 21.22], [-12.66, 5.0, 21.2], [-14.66, 0.71, 23.31], [-14.8, 3.5, 39.41], [-14.79, 1.01, 39.42], [-1.1, 2.25, 38.77], [-4.7, 4.74, 38.77], [-3.83, 2.26, 38.73], [-1.96, 4.73, 38.72], [-15.75, 4.74, 37.16], [-5.9, 2.25, 37.17], [-2.9, 3.5, 36.58], [-2.9, 1.01, 36.59], [-5.26, 4.74, 36.22], [-0.54, 2.25, 36.22], [-4.46, 2.25, 34.84], [-1.34, 4.75, 34.84], [-14.79, 3.5, 34.54], [-14.79, 1.01, 34.54], [-2.02, 2.27, 33.7], [-3.78, 4.72, 33.69], [-6.09, 4.74, 32.42], [-15.56, 2.25, 32.42], [-0.86, 4.74, 32.37], [-4.94, 2.25, 32.37], [-2.9, 1.01, 31.3], [-2.9, 3.5, 31.29], [-4.94, 4.74, 30.22], [-0.86, 2.25, 30.22], [-15.57, 4.74, 30.17], [-6.09, 2.26, 30.17], [-3.81, 2.25, 28.9], [-1.98, 4.73, 28.89], [-14.79, 1.01, 28.05], [-14.77, 3.49, 28.05], [-1.35, 2.24, 27.74], [-4.44, 4.74, 27.79], [-0.56, 4.7, 26.41], [-5.28, 2.24, 26.28], [-2.93, 0.97, 26.0], [-2.97, 3.49, 26.05], [-5.81, 4.74, 25.5], [-15.67, 2.2, 25.46], [-1.93, 2.28, 24.13], [-3.73, 4.71, 23.79], [-4.77, 2.18, 23.42], [-0.93, 4.72, 23.83], [-6.87, 3.5, 39.41], [-6.86, 1.01, 39.42], [-9.03, 2.25, 38.77], [-12.63, 4.74, 38.77], [-11.76, 2.26, 38.73], [-9.89, 4.73, 38.72], [-7.82, 4.74, 37.16], [-13.83, 2.25, 37.17], [-10.83, 3.5, 36.58], [-10.83, 1.01, 36.59], [-13.19, 4.74, 36.22], [-8.47, 2.25, 36.22], [-12.39, 2.25, 34.84], [-9.27, 4.75, 34.84], [-6.86, 3.5, 34.54], [-6.86, 1.01, 34.54], [-9.94, 2.27, 33.7], [-11.71, 4.72, 33.69], [-14.02, 4.74, 32.42], [-7.64, 2.25, 32.42], [-8.79, 4.74, 32.37], [-12.87, 2.25, 32.37], [-10.83, 1.01, 31.3], [-10.83, 3.5, 31.29], [-12.87, 4.74, 30.22], [-8.79, 2.25, 30.22], [-7.64, 4.74, 30.17], [-14.02, 2.26, 30.17], [-11.74, 2.28, 28.88], [-9.91, 4.75, 28.87], [-6.85, 1.01, 28.05], [-6.86, 3.51, 28.01], [-9.25, 2.25, 27.69], [-12.38, 4.78, 27.76], [-8.47, 4.8, 26.32], [-13.19, 2.24, 26.32], [-10.87, 1.04, 25.92], [-10.86, 3.54, 26.08], [-13.89, 4.71, 25.47], [-7.77, 2.29, 25.15], [-10.03, 2.52, 23.95], [-11.8, 4.68, 23.85], [-12.96, 2.34, 23.56], [-8.87, 4.9, 23.69]], "largest_force_eV_per_A": 0.074}, "notes_on_the_results": {"warnings": ["The joined cell has rearranged, moving an atom of P in WP₂ by 3.4 Å, and another search could end elsewhere.", "The crystals have begun to react or mix, and the values include that. These atoms have lost at least half of their shortest bonds to their own crystal, and are bonded to the other: 3 P of WP₂ (from P to Ti)."]}, "run_times": ["structure search with the learned potential PET-MAD and D3 (178 atoms): 378 s on 16 vCPUs (AMD EPYC).", "r²SCAN+rVV10 relaxation of a slab in our DFT code, 5 runs (88 to 178 atoms): 128 to 1,076 s each on 16 vCPUs (AMD EPYC, Intel Xeon).", "r²SCAN+rVV10 single point of a slab in our DFT code, 2 runs (178 atoms): 189 to 193 s each on 60 vCPUs (Intel Xeon).", "r²SCAN+rVV10 single point of a slab in our DFT code, 3 runs (88 to 90 atoms): 63 to 128 s each on 16 vCPUs (AMD EPYC, Intel Xeon)."]}